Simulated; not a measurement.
{"formula": "CdBr2", "space_group": "R-3m", "property": "phonon spectrum", "method": {"name": "harmonic phonons by finite displacements in r²SCAN+rVV10", "program": "The DFT code for the forces and phonopy 4.13 for the interpolation, with our own scripts for the force constants and sums", "known_error": "In our tests of r²SCAN on insulators without moments, the highest optical frequency at Γ, without any longitudinal shift, was typically 1.3% from the measured one (91 crystals) and the entropy at 298 K 1.2% (62), with nine in ten within about 6 and 4%, but one soft polar mode was 30% too low."}, "notes": ["The force constants are from frozen waves at 8 distinct wavevectors, on a superlattice that is at least 15 Å across.", "The LO–TO splitting is from Born charges and ε∞ found by perturbation theory with r²SCAN.", "The optical frequencies at Γ are without the shift of the longitudinal modes.", "The sums over the modes are given whether or not the crystal survives to each temperature, and leave out anharmonicity and thermal expansion.", "An instability between the calculated wavevectors could be missed, as could a weak one to a uniform strain.", "The Debye temperature is that of a Debye spectrum with the same mean frequency, and can lie far from the usual one, which rests on the sound waves.", "The dispersion's lines are in the reciprocal axes of the conventional cell, and run from Γ up to the wave that doubles the primitive cell. A point with * is interpolated, which is least sure for the lowest branches, and can make a real mode imaginary. At ζ = 0 the longitudinal modes have their shift for that direction.", "Wavevectors q are in the reciprocal axes of the conventional cell.", "The remaining notes are on the crystal's structure and ground state.", "The gap of a halide in r²SCAN+rVV10 is typically 25 to 35% too narrow, by our tests."], "values": {"has_imaginary_modes": false, "highest_frequency_cm-1": 185, "optical_frequencies_at_gamma_cm-1": [81, 81, 113, 113, 149, 164], "highest_longitudinal_frequency_at_gamma_cm-1": 183, "frequencies_at_zone_boundary_cm-1": {"q = (0, 0, 3/2)": [19, 19, 38, 78, 78, 114, 114, 142, 185], "q = (0, 1/2, 1)": [43, 54, 76, 89, 105, 131, 141, 147, 172], "q = (1/2, 0, 1/2)": [47, 53, 82, 87, 115, 129, 142, 144, 167]}, "dispersion_cm-1": {"(ζ, 0, 0)": {"ζ = 0": [0, 0, 0, 81, 81, 113, 149, 164, 169], "ζ = 3/8*": [43, 49, 81, 85, 115, 127, 137, 143, 171], "ζ = 3/4": [33, 41, 65, 79, 116, 123, 140, 149, 158], "ζ = 9/8*": [25, 29, 42, 78, 91, 117, 134, 144, 175], "ζ = 3/2": [43, 54, 76, 89, 105, 131, 141, 147, 172]}, "(ζ, ζ, 0)": {"ζ = 0": [0, 0, 0, 81, 81, 113, 149, 164, 169], "ζ = 1/6*": [34, 49, 72, 95, 98, 131, 141, 142, 168], "ζ = 1/4": [44, 69, 82, 94, 106, 133, 139, 148, 163], "ζ = 1/3*": [45, 78, 78, 102, 107, 130, 138, 156, 157], "ζ = 1/2": [43, 54, 76, 89, 105, 131, 141, 147, 172]}, "(0, 0, ζ)": {"ζ = 0": [0, 0, 0, 81, 81, 113, 113, 149, 183], "ζ = 3/8*": [8, 8, 14, 80, 80, 114, 114, 148, 184], "ζ = 3/4*": [15, 15, 26, 79, 79, 114, 114, 146, 184], "ζ = 9/8*": [18, 18, 35, 78, 78, 114, 114, 143, 185], "ζ = 3/2": [19, 19, 38, 78, 78, 114, 114, 142, 185]}}, "density_of_states": {"bin_width_cm-1": 10, "percent_of_modes": [0, 1, 2, 6, 7, 4, 3, 7, 10, 5, 8, 4, 3, 14, 13, 3, 8, 2, 0]}, "mean_frequency_cm-1": 104, "mean_frequency_by_element_cm-1": {"Cd": 95, "Br": 108}, "debye_temperature_of_the_mean_frequency_K": 199, "widest_gap_cm-1": 0, "zero_point_energy_meV_per_atom": 19.3, "vibrational_free_energy_meV_per_atom": {"50 K": 18, "100 K": 10, "200 K": -20, "298 K": -61, "600 K": -233, "1000 K": -521}, "vibrational_entropy_J_per_K_mol_atoms": {"50 K": 8.5, "100 K": 20.3, "200 K": 35.8, "298 K": 45.4, "600 K": 62.6, "1000 K": 75.3}, "isochoric_heat_capacity_J_per_K_mol_atoms": {"50 K": 12.9, "100 K": 20.4, "200 K": 23.6, "298 K": 24.3, "600 K": 24.8, "1000 K": 24.9}, "isochoric_specific_heat_at_298_K_J_per_g_K": 0.268, "mean_on_site_force_constant_N_per_m": {"Cd": 75, "Br": 62}, "rms_displacement_along_one_axis_at_298_K_Å": {"Cd": 0.146, "Br": 0.137}, "rms_displacement_along_one_axis_at_0_K_Å": {"Cd": 0.047, "Br": 0.05}, "rms_displacement_by_axis_at_298_K_Å": {"Cd": {"c": 0.182, "perpendicular to c": 0.124}, "Br": {"c": 0.143, "perpendicular to c": 0.134}}}, "measured": ["Measured: heat capacity 76.7 J/(mol K) (298 K).", "Measured: standard entropy 137 J/(mol K) (298 K).", "Measured: standard entropy 33.18 cal/(mol K) (CdCl2 type, 298 K).", "Measured: standard entropy 34.4 cal/(mol K) (298 K)."], "structure": {"cell": {"a": 3.981, "c": 18.869}, "sites": [["Cd", "3a", 0, 0, 0], ["Br", "6c", 0, 0, 0.2503]], "relaxed_in": "r²SCAN+rVV10", "starting_structure": "a calculated one from the Materials Project"}, "ground_state": {"method": "r²SCAN+rVV10", "program": "dft", "energy_above_hull_meV_per_atom": 0, "magnetic_order": "none"}, "notes_on_the_results": {"notes": ["The zone's boundary is listed only where a wave doubles the cell. The softest mode there has 56% of its kinetic energy on Br and 44% on Cd, and moves the atoms mostly perpendicular to c.", "The spectrum has no gap wider than 6 cm⁻¹."]}, "run_times": {"this_property": ["r²SCAN+rVV10 single point, 16 runs: from 8 s (3 atoms, 256 k-points) to 20 s (6 atoms, 128 k-points) on 4 vCPUs (AMD EPYC), summing to 4.3 min.", "r²SCAN+rVV10 single point, 12 runs (12 atoms, 64 k-points): 7 to 13 s each on 16 vCPUs, summing to 2.0 min.", "r²SCAN DFPT permittivity and Born charges with their ground state (3 atoms, 108 k-points, further k-points of its own for the field's response): 12 s on 4 vCPUs (Intel Xeon).", "phonopy, phonon spectrum and thermal properties from given force constants (3 atoms): 1 s on 4 vCPUs (Intel Xeon).", "phonopy, phonon density of states from given force constants (3 atoms): 1 s on 4 vCPUs (Intel Xeon).", "phonopy, phonon dispersion from given force constants (3 atoms): 1 s on 4 vCPUs (Intel Xeon).", "Together these used 50 vCPU-minutes."]}}